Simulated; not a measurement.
{"formula": "Ba2VO4", "space_group": "P2_1/c", "property": "Bader charges", "method": {"name": "r²SCAN+U (U = 1 eV on V), with Bader's analysis of the density", "program": "our DFT code", "known_error": "In our tests on over 100 crystals, our DFT code's and VASP's mean charges of an element differed by 0.01 e in the median, and by about 0.3 e at most, in perchlorates, where our DFT code's match a calculation with all the electrons."}, "notes": ["A Bader charge is not an oxidation state: in a salt it's usually smaller, and in an alloy it also counts how the atoms share the space.", "Our own script averages the atoms' charges, and gives any maximum of the density on a bond between two like atoms of a non-metal or metalloid to those atoms.", "The remaining notes are on the crystal's structure and ground state.", "r²SCAN+U can choose the wrong magnetic order, or give one to a crystal that really has none.", "A U can give moments to a compound with one d electron that really has none, as it does the metal SrVO₃, and VO₂, whose ions really pair."], "caution": "The crystal's structure or ground state is in some doubt; see the notes after the results.", "structure": {"cell": {"a": 6.129, "b": 7.69, "c": 11.643, "beta": 117.85}, "sites": [["Ba", "4e", 0.0266, 0.0043, 0.3029], ["Ba", "4e", 0.3154, 0.6564, 0.575], ["V", "4e", 0.3401, 0.2193, 0.5816], ["O", "4e", 0.1421, 0.178, 0.1353], ["O", "4e", 0.2467, 0.1739, 0.9268], ["O", "4e", 0.2905, 0.5078, 0.0825], ["O", "4e", 0.3358, 0.7407, 0.3316]], "relaxed_in": "r²SCAN+U (U = 1 eV on V)", "starting_structure": "a guess, made by putting other elements into another crystal's structure, and relaxing or resizing it with learned potentials"}, "values": {"mean_charges_e": {"Ba": 1.58, "V": 2.02, "O": -1.3}, "mean_basin_volumes_Å3": {"Ba": 24.1, "V": 8.3, "O": 16.2}}, "ground_state": {"method": "r²SCAN+U", "program": "our DFT code", "energy_above_hull_meV_per_atom": 0, "magnetic_order": "antiferromagnetic", "kind_of_order_is_decided_in_this_method": false}, "notes_on_the_results": {"notes": ["The remaining notes are on the crystal's structure and ground state.", "The crystal's relaxation began in space group Pna2_1 with 28 atoms in the primitive cell, and didn't keep that symmetry.", "The lowest calculated mixture of competing phases rests on the fitted energy of V, with which that metal's compounds are usually off by 0.1 eV for each of its atoms, and seldom by over 0.3. Alloys and other metal-rich compounds of V are left out in r²SCAN+U, and one of them might lower the mixture.", "The magnetic order is undecided, since the lowest states are too close to rank with confidence.", "The gap depends on the order: in r²SCAN+U and on the same k-points, another state, with a net moment of 1.0 μB per formula unit, has a gap that is 0.13 eV narrower."]}, "run_times": {"this_property": ["Our DFT code, r²SCAN+U single point with Bader charges (28 atoms, 90 k-points, spin-polarised): 3.3 min on 16 vCPUs (AMD EPYC)."]}}